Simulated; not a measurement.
{"formula": "AgZnPS4", "space_group": "Pna2_1", "property": "large polarons", "method": {"name": "r²SCAN, by Fröhlich's model and Feynman's solution of it, from the band masses, the Born charges and the vibrations at Γ", "program": "dft", "known_error": "In our tests on six simple semiconductors and halides, the electrons' coupling lay within 20% of the value that follows from measurements in five (listed by Devreese, arXiv:cond-mat/0004497) and was half of it in CuCl (whose measured phonon we took from memory), and holes, edges of d or f bands and compounds of Pb, Bi or Po weren't tested."}, "notes": ["Masses are in electron masses, at the polar phonons' energy from each band edge, and α is the Fröhlich coupling. The model leaves out short-range forces, which can trap a carrier whatever its α.", "Here k is in the reciprocal vectors of the cell that is given.", "The remaining notes are on the crystal's structure and ground state.", "r²SCAN puts Cu's and Ag's filled d levels too high, so such a compound's gap is typically 0.6 to 1.1 eV too narrow, and can close."], "values": {"electron_frohlich_coupling": 1.26, "electron_polaron_binding_meV": 40, "electron_polaron_mass_m_e": 1.3, "hole_frohlich_coupling": 1.25, "hole_polaron_binding_meV": 40, "hole_polaron_mass_m_e": 1.3, "mean_longitudinal_polar_phonon_meV": 31}, "structure": {"cell": {"a": 12.589, "b": 7.609, "c": 6.117}, "sites": [["Ag", "4a", 0.0731, 0.2195, 0], ["Zn", "4a", 0.1589, 0.4846, 0.4966], ["P", "4a", 0.0952, 0.7314, 0.9945], ["S", "4a", 0.0624, 0.2326, 0.4133], ["S", "4a", 0.113, 0.7482, 0.3295], ["S", "4a", 0.168, 0.9465, 0.8549], ["S", "4a", 0.1696, 0.5099, 0.881]], "relaxed_in": "r²SCAN", "starting_structure": "a measured one from the Crystallography Open Database"}, "ground_state": {"method": "r²SCAN", "program": "dft", "energy_above_hull_meV_per_atom": 0, "magnetic_order": "none"}, "notes_on_the_results": {"notes": ["ε∞ is 5.81 and ε₀ is 8.55, and 1/ε∞ − 1/ε₀, as a mean over directions, is 0.0552. The longitudinal polar modes that screen most lie between 16 and 67 meV. One mean stands for them only roughly.", "Electrons, at a point near k = (0, 0, 0.24): the conductivity mass is 1.1, and α uses ⟨√m⟩² = 1.1. Summed over the polar modes, α is 1.26, and with a mean phonon of 31 meV the length √(ħ/2mω) is 10.6 Å. The polaron is bound by 40.4 meV, and its mass is 1.3.", "Holes, at Γ: the conductivity mass is 1.0, and α uses ⟨√m⟩² = 1.1. Summed over the polar modes, α is 1.25, and with a mean phonon of 32 meV the length √(ħ/2mω) is 10.7 Å. The polaron is bound by 40.1 meV, and its mass is 1.3."]}, "run_times": {"this_property": ["r²SCAN DFPT Γ-point phonons, permittivity and Born charges with their ground state (28 atoms, 36 k-points, further k-points of its own for the field's response): 5.1 min on 16 vCPUs (AMD EPYC).", "r²SCAN single point with band energies, 5 runs (28 atoms, 18 k-points): from 18 s (bands at 18 k-points) to 55 s (bands at 106 k-points) on 16 vCPUs (AMD EPYC), summing to 2.6 min.", "r²SCAN single point with band energies (28 atoms, 18 k-points, bands at 1 k-point): 25 s on 4 vCPUs (AMD EPYC).", "Together these used 2.1 vCPU-hours."]}}